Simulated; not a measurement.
{"formula": "Ag2MnF6", "space_group": "P4_2/mnm", "property": "phonon spectrum", "method": {"name": "harmonic phonons by finite displacements in r²SCAN+U", "program": "Our DFT code for the forces and phonopy 4.13 for the interpolation, with our own scripts for the force constants and sums", "known_error": "In our tests of r²SCAN, 11 of 136 crystals with a measured structure had an imaginary mode, and in 7 crystals whose lowest mode was at 20i to 73i cm⁻¹, VASP's lay within 9 cm⁻¹ of it."}, "notes": ["The force constants are from frozen waves at 6 distinct wavevectors, on a superlattice that is at least 10 Å across.", "The LO–TO splitting is from Born charges and ε∞ found by perturbation theory in our DFT code with PBEsol+U, on the crystal as relaxed in PBEsol+U, with a U of 3.9 eV on Mn, so the longitudinal modes and the highest frequency are less sure than the rest.", "The zone's boundary is listed only where a wave doubles the cell.", "The dispersion's lines are in the reciprocal axes of the conventional cell, and run from Γ up to the wave that doubles the primitive cell. A point with * is interpolated, which is least sure for the lowest branches, and can make a real mode imaginary. At ζ = 0 the longitudinal modes have their shift for that direction.", "A negative frequency is an imaginary one.", "The remaining notes are on the crystal's structure and ground state.", "In our tests on five chlorides and bromides, the gap in r²SCAN with a U was up to 1.5 eV too narrow. We have tested no fluoride, whose gap may be several eV too narrow.", "r²SCAN+U can choose the wrong magnetic order, or give one to a crystal that really has none."], "caution": "Some of these results are doubtful; see the notes after them.", "structure": {"cell": {"a": 5.097, "c": 10.117}, "sites": [["Ag", "4e", 0, 0, 0.3409], ["Mn", "2a", 0, 0, 0], ["F", "4f", 0.2529, 0.2529, 0], ["F", "8j", 0.3241, 0.3241, 0.369]], "relaxed_in": "r²SCAN+U (U = 1.7 eV on Mn)", "starting_structure": "a calculated one from the Alexandria database"}, "values": {"has_imaginary_modes": true, "most_imaginary_frequency_cm-1": -27, "most_imaginary_at": "Γ", "highest_frequency_cm-1": 622, "optical_frequencies_at_gamma_cm-1": [-27, -13, 21, 21, 34, 34, 72, 72, 79, 104, 104, 108, 115, 115, 120, 138, 140, 140, 149, 165, 165, 195, 198, 222, 222, 252, 255, 262, 264, 277, 277, 290, 290, 298, 310, 310, 316, 328, 335, 454, 458, 462, 462, 504, 505, 560, 562, 562, 575, 575, 614], "frequencies_at_zone_boundary_cm-1": {"M": [-22, -22, 32, 32, 52, 52, 53, 53, 55, 55, 71, 71, 109, 109, 111, 111, 112, 112, 140, 140, 146, 146, 164, 164, 191, 191, 214, 214, 238, 238, 247, 247, 285, 285, 300, 300, 302, 302, 316, 316, 341, 341, 464, 464, 471, 471, 499, 499, 570, 570, 577, 577, 585, 585], "Z": [-21, -21, 12, 12, 14, 14, 35, 35, 70, 70, 71, 71, 95, 95, 108, 108, 115, 115, 140, 140, 162, 162, 166, 166, 196, 196, 222, 222, 255, 255, 263, 263, 275, 275, 292, 292, 305, 305, 309, 309, 336, 336, 456, 456, 462, 462, 504, 504, 565, 565, 573, 573, 613, 613], "A": [-17, -17, 37, 37, 44, 44, 52, 52, 68, 68, 78, 78, 94, 94, 109, 109, 112, 112, 146, 146, 147, 147, 164, 164, 191, 191, 214, 214, 238, 238, 247, 247, 284, 284, 299, 299, 303, 303, 316, 316, 341, 341, 463, 463, 471, 471, 499, 499, 574, 574, 577, 577, 582, 582], "R": [20, 20, 37, 37, 56, 56, 60, 60, 80, 80, 87, 87, 91, 91, 102, 102, 117, 117, 122, 122, 146, 146, 151, 151, 195, 195, 206, 206, 249, 249, 257, 257, 282, 282, 296, 296, 304, 304, 316, 316, 343, 343, 452, 452, 466, 466, 502, 502, 551, 551, 578, 578, 622, 622], "X": [30, 30, 37, 37, 49, 49, 54, 54, 84, 84, 88, 88, 98, 98, 102, 102, 107, 107, 134, 134, 135, 135, 154, 154, 195, 195, 207, 207, 248, 248, 257, 257, 281, 281, 295, 295, 305, 305, 316, 316, 343, 343, 451, 451, 466, 466, 501, 501, 552, 552, 582, 582, 619, 619]}, "dispersion_cm-1": {"(ζ, 0, 0)": {"ζ = 0": [-27, -13, 0, 0, 0, 21, 21, 34, 34, 72, 72, 79, 104, 108, 111, 115, 115, 120, 138, 140, 144, 149, 165, 165, 195, 198, 222, 222, 252, 255, 262, 264, 277, 277, 290, 290, 298, 310, 310, 316, 328, 335, 454, 458, 462, 462, 503, 505, 560, 562, 571, 575, 593, 614], "ζ = 1/4*": [13, 18, 25, 32, 34, 38, 38, 59, 60, 65, 78, 84, 94, 96, 106, 111, 118, 125, 133, 136, 140, 148, 154, 160, 194, 196, 214, 214, 250, 251, 259, 260, 279, 280, 290, 293, 304, 309, 312, 314, 334, 340, 455, 457, 459, 462, 501, 503, 557, 564, 567, 599, 600, 607], "ζ = 1/2": [30, 30, 37, 37, 49, 49, 54, 54, 84, 84, 88, 88, 98, 98, 102, 102, 107, 107, 134, 134, 135, 135, 154, 154, 195, 195, 207, 207, 248, 248, 257, 257, 281, 281, 295, 295, 305, 305, 316, 316, 343, 343, 451, 451, 466, 466, 501, 501, 552, 552, 582, 582, 619, 619]}, "(ζ, ζ, 0)": {"ζ = 0": [-27, -13, 0, 0, 0, 21, 21, 34, 34, 72, 72, 79, 104, 108, 111, 115, 115, 120, 138, 140, 144, 149, 165, 165, 195, 198, 222, 222, 252, 255, 262, 264, 277, 277, 290, 290, 298, 310, 310, 316, 328, 335, 454, 458, 462, 462, 503, 505, 560, 562, 571, 575, 593, 614], "ζ = 1/4*": [-5, 21, 25, 35, 38, 48, 48, 53, 65, 71, 85, 88, 100, 103, 103, 106, 113, 115, 131, 132, 142, 144, 155, 164, 193, 195, 208, 218, 246, 248, 254, 255, 281, 282, 293, 298, 303, 306, 313, 316, 335, 345, 453, 460, 461, 468, 495, 503, 568, 570, 579, 582, 592, 604], "ζ = 1/2": [-22, -22, 32, 32, 52, 52, 53, 53, 55, 55, 71, 71, 109, 109, 111, 111, 112, 112, 140, 140, 146, 146, 164, 164, 191, 191, 214, 214, 238, 238, 247, 247, 285, 285, 300, 300, 302, 302, 316, 316, 341, 341, 464, 464, 471, 471, 499, 499, 570, 570, 577, 577, 585, 585]}, "(0, 0, ζ)": {"ζ = 0": [-27, -13, 0, 0, 0, 21, 21, 34, 34, 72, 72, 79, 104, 104, 108, 115, 115, 120, 138, 140, 140, 165, 165, 173, 195, 198, 222, 222, 255, 255, 262, 264, 277, 277, 290, 290, 298, 310, 310, 316, 328, 338, 454, 458, 462, 462, 503, 505, 562, 562, 575, 575, 590, 614], "ζ = 1/4*": [-26, -16, 7, 7, 19, 19, 35, 35, 37, 71, 71, 83, 101, 104, 106, 106, 115, 115, 140, 140, 153, 164, 164, 172, 195, 197, 222, 222, 255, 255, 263, 264, 276, 276, 291, 291, 300, 309, 309, 311, 332, 338, 454, 457, 462, 462, 504, 504, 563, 563, 574, 574, 599, 616], "ζ = 1/2": [-21, -21, 12, 12, 14, 14, 35, 35, 70, 70, 71, 71, 95, 95, 108, 108, 115, 115, 140, 140, 162, 162, 166, 166, 196, 196, 222, 222, 255, 255, 263, 263, 275, 275, 292, 292, 305, 305, 309, 309, 336, 336, 456, 456, 462, 462, 504, 504, 565, 565, 573, 573, 613, 613]}}, "density_of_states": {"bin_width_cm-1": 40, "percent_of_modes": [7, 11, 13, 10, 5, 4, 8, 14, 4, 0, 0, 7, 4, 1, 7, 3], "percent_imaginary": 0.9}, "mean_frequency_cm-1": null, "zero_point_energy_meV_per_atom": null, "vibrational_entropy_J_per_K_mol_atoms": null, "isochoric_heat_capacity_J_per_K_mol_atoms": null}, "ground_state": {"method": "r²SCAN+U", "program": "our DFT code", "energy_above_hull_meV_per_atom": 0, "magnetic_order": "ferromagnetic"}, "notes_on_the_results": {"notes": ["There are imaginary modes at 4 of the 6 wavevectors that were calculated. The lowest calculated mode is 27i cm⁻¹ at Γ. It has 100% of its kinetic energy on F, and moves the atoms mostly perpendicular to c. F moves furthest. So the crystal would distort at 0 K, unless zero-point motion prevents it. Heat can make such a structure stable, which harmonic phonons can't show.", "The optical frequencies at Γ are without the shift of the longitudinal modes, which takes none above the highest.", "The sums over the modes don't count as values, since they need every mode to be real. With every imaginary mode, which is 0.9% of all, taken as a real one of the same size, the sums over the zone give a mean frequency of 247 cm⁻¹, a zero-point energy of 45.9 meV per atom, and at 298 K an entropy of 31.2 and a heat capacity of 21.4 J/(K·mol of atoms). The lowest gap in the spectrum runs from 173 to 191 cm⁻¹.", "The forces are those of its calculated ferromagnetic order at 0 K."]}, "run_times": {"this_property": ["Our DFT code, r²SCAN+U single point (18 atoms, 128 k-points, spin-polarised): 40 s on 4 vCPUs (AMD EPYC).", "Our DFT code, r²SCAN+U single point, 41 runs (spin-polarised): from 30 s (18 atoms, 128 k-points) to 94 s (36 atoms, 64 k-points) on 16 vCPUs (AMD EPYC), summing to 44 min.", "Our DFT code, PBEsol+U single point, 2 runs (18 atoms, spin-polarised): 17 s (75 k-points) and 24 s (144 k-points) on 4 vCPUs (AMD EPYC).", "Our DFT code, PBEsol+U relaxation, 2 runs (18 atoms, spin-polarised): 9 s (64 k-points, 2 steps) and 15 s (75 k-points, 7 steps) on 16 vCPUs (AMD EPYC).", "Our DFT code, PBEsol+U single point with band energies, 2 runs (18 atoms, 144 k-points, spin-polarised): 15 s (bands at 72 k-points) and 15 s (bands at 35 k-points) on 16 vCPUs (AMD EPYC).", "Our DFT code, PBEsol+U single point with band energies, 2 runs (18 atoms, 144 k-points, spin-polarised): 27 s (bands at 12 k-points) and 34 s (bands at 10 k-points) on 4 vCPUs (AMD EPYC).", "Our DFT code, PBEsol+U DFPT permittivity and Born charges with their ground state (18 atoms, 144 k-points, further k-points of its own for the field's response, spin-polarised): 65 s on 16 vCPUs (AMD EPYC).", "phonopy, phonon spectrum and thermal properties from given force constants (18 atoms): 3 s on 4 vCPUs (AMD EPYC).", "phonopy, phonon density of states from given force constants (18 atoms): 2 s on 4 vCPUs (AMD EPYC).", "phonopy, phonon dispersion from given force constants (18 atoms): 2 s on 4 vCPUs (AMD EPYC).", "Together these used 12 vCPU-hours."]}}